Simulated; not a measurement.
{"formula": "La2Rh3AgAs4", "space_group": "P-4m2", "property": "optical response and colour of a metal", "method": {"name": "r²SCAN", "program": "dft", "known_error": "In our tests on 21 metals, its reflectance near 633 nm missed the measured one by 4 percentage points in the median, but by 19 to 28 in copper, TiN and AuAl₂, and in an earlier test by 38 in VN."}, "notes": ["The spectrum is that of independent particles, without local fields or spin–orbit coupling. The free electrons' damping isn't calculated, but taken as 0.1 eV. The transitions between bands are smeared by 0.1 eV, and their lifetimes, which would smooth peaks and dips, are left out.", "A reflectance is a flat surface's at normal incidence, and the colour is that of its mirror reflection in daylight. They and ε are means over polarisations. The film is free-standing and has that mean ε, and the sunlight is AM1.5G. The sphere is far smaller than the wavelength, and a value for a range is a mean over photon energy.", "r²SCAN misplaces the f levels of La, so the transitions from or to them are unreliable.", "The lowest plasmon is taken as the first energy at which ε₁ rises through zero with an ε₂ under 2, or under 5 if that zero is sharp. The strongest peak of energy loss can lie far higher. Over 8 eV ε₁ often grazes zero, so the plasmon can be many eV wide, and another zero could have counted. Its energy hasn't been tested against measurement."], "values": {"unscreened_plasma_energy_of_free_electrons_eV": 3.61, "least_unscreened_plasma_energy_over_polarisations_eV": 2.49, "polarisation_of_plasmon_and_onset": "across c", "lowest_plasmon_eV": 16.12, "interband_onset_eV": null, "reflectance_percent": {"450 nm": 41, "550 nm": 39, "633 nm": 40, "650 nm": 42}, "permittivity_at_633_nm": {"ε1": 1.2, "ε2": 10}, "interband_ε2": {"0.5 eV": 50, "0.75 eV": 31, "1 eV": 27, "1.25 eV": 24, "1.5 eV": 18, "2 eV": 9.6, "3 eV": 11, "5 eV": 8.1}, "colour_CIELAB": {"L*": 69, "a*": -1, "b*": -2, "C*": 2}, "sunlight_absorbed_by_an_opaque_piece_percent": 48, "daylight_through_a_10_nm_film_percent": 38, "width_of_hyperbolic_range_eV": 0.0, "absorption_of_a_small_sphere_in_water_um2_per_um3": {"400 to 700 nm": 17, "700 to 1350 nm": 7.8}, "mean_interband_ε2_from_800_to_2500_nm": 28}, "structure": {"cell": {"a": 4.395, "c": 9.979}, "sites": [["La", "2g", 0, 0.5, 0.257], ["Rh", "1a", 0, 0, 0], ["Rh", "2g", 0, 0.5, 0.611], ["Ag", "1b", 0.5, 0.5, 0], ["As", "1c", 0.5, 0.5, 0.5], ["As", "1d", 0, 0, 0.5], ["As", "2g", 0, 0.5, 0.8571]], "relaxed_in": "r²SCAN", "starting_structure": "a calculated one from the Alexandria database"}, "ground_state": {"method": "r²SCAN", "program": "dft", "energy_above_hull_meV_per_atom": 57, "magnetic_order": "none"}, "notes_on_the_results": {"notes": ["The free electrons' plasma energy is 3.61 eV (4.1 across c and 2.5 along c). The plasmon is given for light polarised across c, where the crystal conducts best. That polarisation's ε₁ first rises through zero at 1.84 eV, but with an ε₂ of 9.4 that is too damped to count as a plasmon. The lowest zero that is sharp, or has little loss, is the plasmon at 16.12 eV.", "Up to 8 eV, the mean ε₂ of the transitions between bands has local peaks of 12 at 2.5 eV and 9.4 at 6.0 eV. For light polarised across c, the ε₂ of the transitions between bands is already over 1 at 0.3 eV, the lowest energy that is looked at, so no onset is given. A clear window, in which it stays under 1 just above the plasmon, is looked for only where the plasmon lies under 5 eV.", "At 633 nm, by axis, ε is 2.2 + 8.9i across c and −0.84 + 12i along c. Depending on the polarisation, it reflects 36% across c and 47% along c, a contrast of 11 points.", "Between 0.5 and 5 eV, a small sphere of it in water absorbs with its most prominent peak at 1.87 eV, where its cross-section for each volume is 17 μm² per μm³ and ε is 0.56 + 9.2i for the polarisation that absorbs most. By 5 eV that cross-section has risen further, to 52. The sphere's plasmon needs ε₁ near −3.5 and a small ε₂.", "From 6.45 eV to 7.22 eV, ε₁ is negative for one polarisation and positive for another, and that is the widest of several such stretches. But to count as hyperbolic it has to be larger in size than ε₂ in both, and no such range is 0.05 eV wide. Within that stretch it comes nearest at 7.04 eV, where ε is −0.96 + 6.9i across c and 0.96 + 6.8i along c."]}, "run_times": {"this_property": ["r²SCAN single point with independent-particle optics (10 atoms, 294 k-points, 147-point k-mesh for the optics, 173 bands, k·p interpolation between the k-points): 1.9 min on 4 vCPUs (AMD EPYC)."]}}